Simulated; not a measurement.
{"formula": "V2O5", "space_group": "Pnma", "property": "band gap under pressure", "method": {"name": "r²SCAN+rVV10, from cells of slightly less and more volume with the shape and atoms relaxed, at 0 K", "program": "dft", "known_error": "In our tests of r²SCAN on nine mostly stiff crystals without moments, the gap's dE/d ln V was on average 1.0 eV from the measured one and its dE/dP 7 meV per GPa, though a soft crystal's error per GPa can be many times that."}, "notes": ["Its molecules, chains or layers are only weakly bound to one another, so the modulus, and any slope per GPa, is rough.", "The remaining notes are on the crystal's structure and ground state.", "In our tests on thirteen oxides of pentavalent V, the gap in r²SCAN was from 13% narrower than the measured one to 30% wider, and more often wider."], "caution": "The crystal's structure or ground state is in some doubt; see the notes after the results.", "structure": {"cell": {"a": 9.897, "b": 3.555, "c": 9.849}, "sites": [["V", "4c", 0.0703, 0.25, 0.1064], ["V", "4c", 0.374, 0.25, 0.0168], ["O", "4c", 0.0711, 0.25, 0.5372], ["O", "4c", 0.2441, 0.25, 0.1437], ["O", "4c", 0.2882, 0.25, 0.8826], ["O", "4c", 0.4359, 0.25, 0.544], ["O", "4c", 0.4955, 0.25, 0.2523]], "relaxed_in": "r²SCAN+rVV10", "starting_structure": "a calculated one from the Materials Project"}, "values": {"gap_slope_with_pressure_meV_per_GPa": -24.3, "gap_slope_with_log_volume_eV": 1.04, "least_direct_gap_slope_with_log_volume_eV": 1.17, "hydrostatic_bulk_modulus_GPa": 42.6}, "measured": ["Measured on V2O5 (Pmmn): bulk modulus 50 GPa."], "ground_state": {"method": "r²SCAN+rVV10", "program": "dft", "energy_above_hull_meV_per_atom": 26, "band_gap_eV": 2.33, "magnetic_order": "none"}, "notes_on_the_results": {"notes": ["With 2% less and more volume (steps of 0.02 in ln V), and the shape and atoms relaxed, the pressure changes by +0.96 and −0.74 GPa, which is a bulk modulus of 42.6 GPa. Each 1% of volume changes a by 0.26%, b by 0.05% and c by 0.69%.", "The r²SCAN+rVV10 gap changes by −21 meV when squeezed and by +20 meV when stretched, so dE/d ln V is 1.04 eV and dE/dP is −24.3 meV per GPa.", "The least direct gap changes by −24 meV when squeezed and by +23 meV when stretched, so its dE/d ln V is 1.17 eV and its dE/dP is −27.5 meV per GPa.", "The remaining notes are on the crystal's structure and ground state.", "The crystal lies 26 meV per atom above another structure of this formula, one from our own calculations in space group P4/n."]}, "run_times": {"this_property": ["r²SCAN+rVV10 relaxation in a fixed cell, 8 runs (28 atoms, 108 k-points): from 14 s (1 step) to 24 s (6 steps) on 16 vCPUs (AMD EPYC), summing to 2.5 min.", "r²SCAN+rVV10 single point with band energies, 3 runs (28 atoms, 32 k-points): from 8 s (bands at 22 k-points) to 15 s (bands at 71 k-points) on 16 vCPUs (AMD EPYC), summing to 32 s.", "Together these used 49 vCPU-minutes."]}}